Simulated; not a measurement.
{"formula": "Sc3MnAl3Ge2", "space_group": "P-62m", "property": "relaxed structure and formation energy", "method": {"name": "r²SCAN", "program": "dft", "known_error": "On magnetic metals in our tests, it missed measured formation enthalpies by 0.08 eV per atom and volumes by 2% on average. Its competing phases and elements may have used any of our builds. Put on one zero, their energies agreed within 0.13 meV per atom in nine of ten, but about one magnetic run in fifty ended in another state."}, "notes": ["A learned potential took the relaxation's first steps, and DFT finished it. No distortion of lower symmetry was looked for, except any that an order of spins or orbitals brings, so the crystal may be unstable against one.", "The hull is built from a list of measured and predicted phases of these elements, in the same method. Most of those were relaxed by a learned potential and then loosely by DFT, which in a few left the potential's cell as it was.", "In our tests the cohesive energies of 22 transition metals missed by 0.4 eV per atom on average, and a compound carries its elements' errors in proportion.", "The states at the Fermi level are averaged over about 0.1 eV.", "The formation energy is relative to hcp Sc (ferromagnetic in r²SCAN, unlike the real metal; the moments lower that metal by about 40 meV per Sc atom), antiferromagnetic δ-Mn (lower in r²SCAN than its usual form), fcc Al and diamond Ge.", "Our list of phases has no other structure of this formula, so none was compared.", "r²SCAN can give a metal moments that are too large, or that the real one lacks, and can choose the wrong order."], "values": {"formation_energy_eV_per_atom": -0.673, "energy_above_hull_meV_per_atom": 0, "cohesive_energy_eV_per_atom": 4.43, "band_gap_eV": 0.0, "states_at_fermi_level_per_eV_per_atom": 0.48, "unenhanced_sommerfeld_coefficient_mJ_per_K2_per_mol_of_atoms": 1.13, "density_g_per_cm3": 4.41, "volume_Å3_per_atom": 17.41, "magnetic_order": "antiferromagnetic", "kind_of_order_is_decided_in_this_method": true, "net_moment_μB_per_formula_unit": 0.0, "dimensions_of_bonding": 3, "is_polar": false, "nearest_neighbours_Å": {"Mn–Al": 2.57, "Al–Ge": 2.61, "Sc–Mn": 2.78}, "neighbours": {"Sc": "1 Mn at 2.78 Å, 4 Ge at 2.85 Å, 6 Al (2 at 3.07 and 4 at 3.15 Å) and 4 Sc at 3.49 Å", "Mn": "6 Al at 2.57 Å and 3 Sc at 2.78 Å", "Al": "2 Mn at 2.57 Å, 2 Ge at 2.61 Å, 2 Al at 2.77 Å and 6 Sc (2 at 3.07 and 4 at 3.15 Å)", "Ge": "3 Al at 2.61 Å and 6 Sc at 2.85 Å"}, "shortest_distances_of_other_pairs_Å": {"Ge–Ge": 3.87}, "lowest_mixture_of_other_formulas": [{"formula": "Sc11Al2Ge8", "space_group": "I4/mmm", "share_of_atoms": 0.333, "formation_energy_eV_per_atom": -0.882, "structure_is_from": "the Materials Project"}, {"formula": "ScAl3", "space_group": "Pm-3m", "share_of_atoms": 0.254, "formation_energy_eV_per_atom": -0.481, "structure_is_from": "the Materials Project"}, {"formula": "MnAl", "space_group": "P4/mmm", "share_of_atoms": 0.222, "formation_energy_eV_per_atom": -0.324, "structure_is_from": "the Materials Project"}, {"formula": "ScGe", "space_group": "Cmcm", "share_of_atoms": 0.191, "formation_energy_eV_per_atom": -0.895, "structure_is_from": "the Materials Project"}], "energy_above_that_mixture_meV_per_atom": -15}, "structure": {"cell": {"a": 6.706, "c": 4.023}, "sites": [["Sc", "3f", 0.4153, 0, 0], ["Mn", "1a", 0, 0, 0], ["Al", "3g", 0.7616, 0, 0.5], ["Ge", "2d", "1/3", "2/3", 0.5]], "relaxed_in": "r²SCAN", "before_relaxation": {"source": "a calculated one from the Alexandria database", "space_group": "P-62m", "cell": {"a": 6.664, "c": 4.04}, "sites": [["Sc", "3f", 0.4147, 0, 0], ["Mn", "1a", 0, 0, 0], ["Al", "3g", 0.7682, 0, 0.5], ["Ge", "2d", "1/3", "2/3", 0.5]]}}, "run_times": {"relaxation_and_ground_state": ["The learned potential PET-OMat, first guess at the structure, which DFT may not use (9 atoms): 10 s on 4 vCPUs (AMD EPYC).", "r²SCAN single point, 3 runs (9 atoms, spin-polarised): from 25 s (96 k-points) to 1.8 min (768 k-points) on 4 vCPUs (AMD EPYC), summing to 3.0 min.", "r²SCAN relaxation (9 atoms, 360 k-points, spin-polarised, 5 steps): 70 s on 16 vCPUs (AMD EPYC).", "r²SCAN single point, 2 runs (9 atoms, 360 k-points, light settings): 11 s and 23 s (spin-polarised) on 4 vCPUs (AMD EPYC).", "r²SCAN single point, 7 runs (18 atoms, spin-polarised): from 9 s (180 k-points, light settings) to 23 s (384 k-points) on 16 vCPUs (AMD EPYC), summing to 1.8 min.", "r²SCAN relaxation, 2 runs (18 atoms, spin-polarised): 19 s (180 k-points, 5 steps) and 40 s (384 k-points, 4 steps) on 16 vCPUs (AMD EPYC).", "r²SCAN single point with band energies (18 atoms, 384 k-points, bands at 78 k-points, spin-polarised): 40 s on 16 vCPUs (AMD EPYC).", "Together these used 89 vCPU-minutes."]}}